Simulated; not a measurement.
{"formula": "NdB4", "space_group": "P4/mbm", "property": "relaxed structure and ground state", "method": {"name": "rVV10", "program": "VASP 6.6.1", "in_general": "The crystal is relaxed with density functional theory in VASP, a plane-wave PAW code, using rVV10, a nonlocal van der Waals functional, with spin. DFT starts from a learned potential's guess (PET-MAD or PET-OMat) where that lies near the starting structure, and from the starting structure too where the guess goes far. A few collinear magnetic orders are tried wherever a moment survives, and the relaxation keeps the starting symmetry unless such an order lowers it. All this is at 0 K, for perfectly ordered crystals, without zero-point energy, spin–orbit coupling or a Hubbard U. VASP gives the energies, forces and stresses, and our own optimiser moves the atoms and the cell, with the stress corrected for the finite cutoff.", "caveats": ["Holding 4f in the core can leave false steps in formation energy against La and Lu, which keep it in the valence. We haven't measured them in rVV10. A frozen 4f shell overstates the lanthanides' contraction. In our r²SCAN tests against measured cells, insulators' volumes were typically 2% too large with Pr or Nd and 1 to 2% too small with Dy to Tm, against 0.5% too large with Y, La or Lu.", "Our PAW files hold the 4f electrons of Nd in the core, as those of a trivalent ion, so its 4f moments and levels are left out unless a method treats that shell by name."]}, "notes": ["Nd is calculated as trivalent, with its 4f electrons held in the core, so their moment and levels are left out.", "Holding 4f in the core can leave false steps in formation energy against La and Lu, which keep it in the valence. We haven't measured them in rVV10. A frozen 4f shell overstates the lanthanides' contraction. In our r²SCAN tests against measured cells, insulators' volumes were typically 2% too large with Pr or Nd and 1 to 2% too small with Dy to Tm, against 0.5% too large with Y, La or Lu."], "structure": {"cell": {"a": 7.255, "c": 4.138}, "sites": [["Nd", "4g", 0.1821, 0.6821, 0], ["B", "4e", 0, 0, 0.205], ["B", "4h", 0.4116, 0.9116, 0.5], ["B", "8j", 0.0387, 0.1737, 0.5]], "relaxed_in": "rVV10", "starting_structure": "a measured one from the Crystallography Open Database", "before_relaxation": {"space_group": "P4/mbm", "cell": {"a": 7.178, "c": 4.1}, "sites": [["Nd", "4g", 0.1831, 0.6831, 0], ["B", "4e", 0, 0, 0.2053], ["B", "4h", 0.4114, 0.9114, 0.5], ["B", "8j", 0.0392, 0.1749, 0.5]]}}, "values": {"volume_Å3_per_atom": 10.89, "density_g_per_cm3": 5.72, "formation_energy_eV_per_atom": -0.531, "band_gap_eV": 0.0, "magnetic_order_without_4f_moments": "none"}, "measured": ["Measured at an unlisted temperature: a = 7.178 Å and c = 4.100 Å (Journal of Alloys and Compounds 316, 4, 2001; COD 1511491). The relaxed volume is 3.1% larger. In the measured cell, the relaxed fractional coordinates put every atom within 0.01 Å of its measured place."], "notes_on_the_results": {"notes": ["Relaxed NdB₄: space group P4/mbm, 20 atoms in the primitive cell, 10.89 Å³ per atom, 5.72 g/cm³", "Neighbours: Nd has 18 B at 2.79 to 3.13 Å and 5 Nd (1 at 3.74 and 4 at 3.76 Å). B1 has 5 B (1 at 1.70 and 4 at 1.78 Å) and 4 Nd at 2.79 Å. B2 has 3 B (2 at 1.76 and 1 at 1.82 Å) and 6 Nd (4 at 2.93 and 2 at 3.13 Å). B3 has 5 B (1 at 1.76, 2 at 1.78 and 2 at 1.83 Å) and 4 Nd (2 at 2.82 and 2 at 2.90 Å).", "Formation energy: −0.531 eV per atom, from double hcp Nd (space group P6_3/mmc) and α-rhombohedral B (space group R-3m).", "Magnetism: no moments survive from a start with parallel spins. Nd's 4f moment is left out, since its 4f electrons are held in the core.", "Band gap (rVV10): none, so it is a metal. Its electrons could fill whole bands, but these overlap the next by at least 0.73 eV. The density of states at the Fermi level, averaged over about 0.1 eV, is 0.08 per eV per atom."]}, "run_times": {"this_calculation": ["The learned potential PET-OMat, first guess at the structure, which DFT may not use (20 atoms): 8 s on 4 vCPUs (AMD EPYC).", "VASP, rVV10 single point, 2 runs (20 atoms): 31 s (24 k-points, spin-polarised, light settings) and 63 s (216 k-points) on 32 vCPUs.", "The learned potential PET-OMat, finite-difference Hessian to precondition DFT's relaxation (20 atoms): 9 s on 4 vCPUs (Intel Xeon).", "VASP, rVV10 relaxation (20 atoms, 80 k-points, 3 steps): 87 s on 32 vCPUs (Intel Xeon).", "VASP, rVV10 single point with band energies (20 atoms, 192 k-points, bands at 78 k-points): 85 s on 32 vCPUs (AMD EPYC).", "Together these used 2.4 vCPU-hours."]}}